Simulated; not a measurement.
{"material": "amorphous SiO₂/largely crystalline HfO₂ with an oxide layer of 50% Mo and 50% Ti", "family": "dipole layers between amorphous silica and largely crystalline hafnia", "design": {"dopant": "Mo", "codopant": "Ti", "share": 50}, "added_cations_1e14_per_cm2": {"Mo": 3.63, "Ti": 3.63}, "method": "Learned potentials made this structure. NEP89 quenched the two films, and PET-MAD relaxed them, and then, with every mass set to 25 u, melted the middle of the stack at 5000 K, held it at 3200 K for 4.5 ps, cooled it to 1400 K in 9 ps and then to 100 K, and relaxed it. r²SCAN at 500 eV (PAW, Γ point, dipole correction) then relaxed it for up to 12 steps, towards 0.12 eV/Å. Atoms tagged 0 stayed where the potentials put them, and those tagged 2 moved as one body. The undoped stacks' and crystalline oxides' values were calculated beforehand in the DFT code, with the same PAW files. A threshold shift is the vacuum step of a blank, which is the same stack with a layer of HfO₂, less this stack's.", "check_against_measurements": "This method missed its check: for six elements, differences between mean shifts were 0.32 V off, where 0.25 was allowed and predicting no change gives 0.44. That supports a large change's direction, and not its size. The other quantities are unchecked. No measured shift was compared for Mo. Measured with Ti alone, in other stacks: about +0.25 V for 1 nm of its oxide (Maeng et al., Applied Physics Letters 96, 082905, 2010).", "limits": "There is no silicon channel, gate metal or fixed charge, and the layer was put at the interface by hand. The potentials have no explicit long-range electrostatics. PET-MAD's energies favour large dipoles more than r²SCAN's do, so it probably exaggerates differences between layers. The slab's free faces can set its gap. The melt's height is fixed by an assumed volume for each oxide, which the added thickness mostly repeats.", "note": "This is one small glass. Its step scatters from glass to glass by 0.6 to 1.2 V, depending on the layer, so only the mean of many is a prediction. A state's shares are as the DFT code divides it among the atoms, and another division would give other shares.", "zero_of_the_shifts": "The blank only adds HfO₂ to HfO₂, which should shift nothing, yet its vacuum step lies 0.26 ± 0.05 V from that of the stack with no layer, for an unknown cause. So the zero of these shifts is unsure by about that much, and those from the blank were mostly more negative than the measured ones.", "threshold_shift_of_all_cells_V": {"mean": -0.268, "standard_error": 0.067, "cells": 127, "mean_from_the_stack_with_no_layer": -0.002}, "r2SCAN": {"vacuum_step_hafnia_less_silica_eV": -0.072, "slab_gap_eV": 1.158, "highest_filled_state_shares": {"O": 0.95, "Si": 0.0, "Hf": 0.05, "Ti": 0.0, "Mo": 0.0}, "lowest_empty_state_shares": {"O": 0.39, "Si": 0.03, "Hf": 0.0, "Ti": 0.0, "Mo": 0.58}, "threshold_shift_V": -1.267, "largest_force_left_eV_per_angstrom": 0.084, "dopants": {"Mo": {"effective_coordination_number": 3.79, "oxygen_bond_angstrom": 1.764, "share_of_its_oxygens_on_Si": 0.31, "share_of_its_oxygens_on_Hf": 0.25}, "Ti": {"effective_coordination_number": 4.15, "oxygen_bond_angstrom": 1.847, "share_of_its_oxygens_on_Si": 0.47, "share_of_its_oxygens_on_Hf": 0.4}}, "Si_O_Si_bridges": 40, "oxygens_on_one_Si": 16, "O_O_bonds": 0}, "structure_from_the_learned_potentials": {"cell_angstrom": [10.5, 10.5, 30.0], "elements": "O Si O O O O Si O O O Si O O O Si O O Si O Si O Si O O O Si O Si Si O Si Si O O O O Si O O O O O Si O O O O O Si Si Si Si O O O O O O O O Si O O Si Si Si O O Si O Si O Hf O O O Hf Hf Hf O O O Hf Hf O O O Hf Hf O O Hf O O O O Hf O O Hf Hf Hf O O O O O O Hf O Hf O O O O O Hf O Hf Hf O Hf O Hf O O O O O O Hf O Hf O O O O O Hf Hf O O O O O O O Ti O O O O O O O Mo O Mo O Ti Mo O Mo Ti O O O O O O Ti O", "tags": "1010111101100101101110101000101111011100001000010010101001000001011011002222222111221221121211111221122211222111212121212121212122112212121112111111111111111111111111111111", "positions_angstrom": [[6.118, 10.484, 13.338], [9.276, 6.598, 8.78], [0.972, 0.498, 10.757], [2.996, 5.014, 5.063], [6.908, 1.629, 11.101], [9.866, 9.672, 12.633], [2.934, 4.669, 13.265], [9.726, 2.803, 11.031], [1.563, 6.036, 6.794], [8.565, 6.372, 10.215], [10.295, 9.932, 11.087], [9.256, 2.443, 7.347], [2.486, 1.594, 8.787], [9.039, 10.386, 16.457], [8.118, 1.306, 7.236], [8.867, 10.318, 10.321], [2.216, 8.323, 12.849], [5.619, 5.34, 8.334], [4.489, 9.009, 11.543], [2.279, 1.422, 10.357], [8.252, 2.198, 13.336], [3.418, 9.474, 7.317], [0.557, 1.596, 15.124], [8.483, 7.932, 8.262], [7.616, 8.302, 12.765], [4.455, 5.193, 5.766], [5.246, 6.572, 5.403], [1.819, 4.564, 6.13], [4.473, 10.016, 10.3], [4.248, 5.209, 7.424], [0.976, 3.072, 14.621], [0.484, 3.592, 10.286], [2.21, 7.941, 15.529], [0.204, 5.142, 10.798], [0.328, 7.123, 8.726], [5.446, 6.668, 12.054], [9.138, 8.334, 13.279], [2.363, 3.267, 13.794], [0.644, 3.569, 8.634], [4.739, 2.2, 7.48], [10.146, 8.079, 6.352], [4.772, 8.794, 6.741], [9.334, 5.798, 11.498], [6.522, 4.073, 7.815], [7.016, 1.912, 6.202], [3.622, 9.763, 8.92], [6.17, 6.789, 7.862], [6.085, 10.022, 9.952], [5.922, 2.996, 6.724], [5.887, 7.631, 6.488], [7.386, 0.476, 10.018], [8.675, 8.676, 6.836], [3.704, 0.86, 10.91], [8.685, 10.321, 6.885], [1.831, 2.916, 10.866], [0.257, 4.085, 6.027], [2.465, 3.141, 6.652], [9.912, 7.004, 12.45], [2.119, 8.528, 7.17], [7.323, 1.287, 8.651], [10.026, 3.853, 7.481], [3.101, 0.407, 6.584], [5.366, 3.873, 5.464], [4.458, 5.81, 11.161], [0.922, 7.451, 7.233], [9.199, 3.252, 12.538], [8.464, 4.689, 12.264], [9.201, 5.213, 7.881], [1.857, 4.723, 19.788], [5.249, 5.27, 9.875], [3.167, 1.871, 7.332], [7.318, 8.254, 5.998], [9.741, 2.408, 23.408], [8.386, 9.411, 24.868], [3.136, 5.907, 24.878], [8.386, 5.907, 24.869], [9.754, 5.906, 23.401], [7.085, 4.155, 24.507], [9.754, 9.409, 23.399], [5.888, 4.39, 19.781], [0.759, 9.274, 17.471], [2.093, 0.4, 20.301], [1.839, 7.657, 24.508], [7.091, 7.658, 24.499], [4.381, 6.313, 21.282], [8.328, 0.671, 22.918], [5.936, 2.41, 24.936], [9.777, 2.74, 19.368], [5.764, 7.725, 20.672], [3.078, 4.15, 22.927], [6.69, 6.009, 14.419], [1.832, 0.659, 24.515], [8.672, 4.411, 18.975], [7.32, 9.021, 20.922], [9.626, 0.679, 19.197], [4.283, 2.05, 21.312], [0.642, 9.618, 19.511], [0.684, 2.408, 24.937], [5.607, 4.155, 23.123], [4.806, 5.357, 18.489], [2.119, 2.003, 21.369], [4.502, 5.908, 23.405], [0.358, 4.155, 23.125], [5.946, 5.913, 24.928], [6.4, 0.59, 19.771], [0.217, 2.506, 21.182], [3.09, 7.66, 22.923], [5.606, 0.662, 23.123], [4.49, 2.409, 23.414], [3.681, 3.76, 17.55], [2.563, 7.27, 20.83], [2.608, 3.326, 19.972], [5.947, 9.406, 24.929], [3.885, 6.693, 16.874], [5.617, 7.659, 23.111], [2.723, 5.904, 18.99], [7.085, 0.66, 24.506], [9.453, 5.775, 21.349], [4.501, 9.409, 23.407], [8.134, 0.38, 20.689], [3.128, 2.41, 24.896], [2.065, 7.504, 17.49], [8.329, 4.149, 22.919], [7.678, 4.522, 20.668], [0.695, 5.911, 24.932], [7.283, 6.497, 20.574], [3.135, 9.411, 24.879], [0.636, 4.312, 18.799], [0.358, 0.662, 23.124], [3.077, 0.671, 22.928], [9.417, 8.474, 16.842], [3.318, 1.671, 15.751], [1.833, 4.155, 24.514], [8.378, 2.41, 24.887], [1.634, 5.54, 21.142], [0.369, 7.658, 23.114], [9.754, 9.616, 21.293], [8.341, 7.66, 22.914], [4.55, 0.492, 20.163], [8.992, 7.646, 20.736], [4.416, 9.264, 21.236], [0.694, 9.405, 24.93], [6.097, 4.964, 16.956], [0.641, 7.828, 20.425], [9.6, 2.687, 17.249], [0.238, 6.547, 17.222], [3.068, 6.71, 10.754], [10.276, 4.724, 17.101], [3.697, 5.486, 14.394], [1.71, 5.713, 12.804], [7.58, 7.453, 16.735], [8.843, 4.959, 15.926], [10.392, 3.563, 13.528], [8.2, 2.465, 20.66], [5.358, 2.669, 13.388], [6.542, 1.589, 12.899], [0.588, 8.505, 10.745], [7.28, 5.866, 15.994], [5.302, 7.25, 18.884], [5.744, 8.337, 12.768], [3.099, 2.089, 17.363], [4.109, 0.91, 18.252], [1.601, 7.25, 11.749], [3.738, 7.142, 15.144], [4.988, 8.241, 14.36], [1.382, 1.613, 17.836], [0.986, 4.111, 15.89], [9.443, 8.115, 14.809], [3.849, 4.529, 11.932], [9.182, 8.431, 18.864], [10.314, 1.108, 16.735], [2.596, 8.544, 19.146]]}, "structure_after_r2SCAN": {"cell_angstrom": [10.5, 10.5, 30.0], "elements": "O Si O O O O Si O O O Si O O O Si O O Si O Si O Si O O O Si O Si Si O Si Si O O O O Si O O O O O Si O O O O O Si Si Si Si O O O O O O O O Si O O Si Si Si O O Si O Si O Hf O O O Hf Hf Hf O O O Hf Hf O O O Hf Hf O O Hf O O O O Hf O O Hf Hf Hf O O O O O O Hf O Hf O O O O O Hf O Hf Hf O Hf O Hf O O O O O O Hf O Hf O O O O O Hf Hf O O O O O O O Ti O O O O O O O Mo O Mo O Ti Mo O Mo Ti O O O O O O Ti O", "tags": "1010111101100101101110101000101111011100001000010010101001000001011011002222222111221221121211111221122211222111212121212121212122112212121112111111111111111111111111111111", "positions_angstrom": [[6.268, 10.529, 13.349], [9.276, 6.598, 8.78], [0.999, 0.557, 10.776], [2.996, 5.014, 5.063], [6.957, 1.644, 11.104], [9.958, 9.707, 12.674], [3.06, 4.756, 13.34], [9.833, 2.863, 11.119], [1.563, 6.036, 6.794], [8.636, 6.392, 10.248], [10.351, 9.958, 11.121], [9.256, 2.443, 7.347], [2.486, 1.594, 8.787], [9.415, 10.396, 16.634], [8.118, 1.306, 7.236], [8.907, 10.337, 10.347], [2.304, 8.401, 12.906], [5.619, 5.34, 8.334], [4.549, 9.052, 11.57], [2.316, 1.455, 10.366], [8.35, 2.27, 13.369], [3.418, 9.474, 7.317], [0.817, 1.655, 15.215], [8.483, 7.932, 8.262], [7.743, 8.321, 12.85], [4.455, 5.193, 5.766], [5.246, 6.572, 5.403], [1.819, 4.564, 6.13], [4.501, 10.023, 10.303], [4.248, 5.209, 7.424], [1.137, 3.16, 14.735], [0.551, 3.637, 10.303], [2.467, 7.925, 15.684], [0.298, 5.193, 10.808], [0.328, 7.123, 8.726], [5.588, 6.716, 12.043], [9.263, 8.368, 13.372], [2.488, 3.351, 13.851], [0.644, 3.569, 8.634], [4.739, 2.2, 7.48], [10.146, 8.079, 6.352], [4.772, 8.794, 6.741], [9.443, 5.857, 11.532], [6.522, 4.073, 7.815], [7.016, 1.912, 6.202], [3.622, 9.763, 8.92], [6.17, 6.789, 7.862], [6.117, 10.03, 9.939], [5.922, 2.996, 6.724], [5.887, 7.631, 6.488], [7.418, 0.482, 10.031], [8.675, 8.676, 6.836], [3.745, 0.883, 10.887], [8.685, 10.321, 6.885], [1.92, 2.972, 10.842], [0.257, 4.085, 6.027], [2.465, 3.141, 6.652], [10.031, 7.057, 12.484], [2.119, 8.528, 7.17], [7.323, 1.287, 8.651], [10.026, 3.853, 7.481], [3.101, 0.407, 6.584], [5.366, 3.873, 5.464], [4.547, 5.875, 11.196], [0.922, 7.451, 7.233], [9.338, 3.327, 12.635], [8.604, 4.76, 12.344], [9.201, 5.213, 7.881], [2.2, 4.738, 19.956], [5.262, 5.296, 9.874], [3.167, 1.871, 7.332], [7.318, 8.254, 5.998], [10.099, 2.404, 23.586], [8.744, 9.408, 25.046], [3.494, 5.904, 25.056], [8.744, 5.904, 25.047], [10.112, 5.903, 23.579], [7.442, 4.152, 24.685], [10.112, 9.406, 23.577], [6.279, 4.406, 19.956], [1.12, 9.253, 17.646], [2.453, 0.444, 20.452], [2.197, 7.654, 24.686], [7.449, 7.655, 24.677], [4.743, 6.306, 21.448], [8.686, 0.668, 23.096], [6.294, 2.406, 25.114], [10.148, 2.727, 19.541], [6.144, 7.721, 20.868], [3.436, 4.147, 23.105], [6.892, 6.133, 14.63], [2.189, 0.656, 24.693], [9.07, 4.431, 19.106], [7.687, 9.029, 21.138], [10.001, 0.685, 19.388], [4.64, 2.014, 21.466], [1.008, 9.648, 19.684], [1.042, 2.404, 25.115], [5.965, 4.152, 23.301], [5.146, 5.371, 18.718], [2.504, 2.03, 21.553], [4.86, 5.905, 23.583], [0.716, 4.152, 23.303], [6.304, 5.91, 25.106], [6.752, 0.585, 19.97], [0.606, 2.543, 21.325], [3.448, 7.657, 23.101], [5.964, 0.658, 23.301], [4.847, 2.406, 23.592], [4.006, 3.8, 17.71], [2.929, 7.288, 21.02], [2.99, 3.363, 20.152], [6.305, 9.403, 25.107], [4.217, 6.746, 17.019], [5.974, 7.656, 23.289], [3.048, 5.928, 19.146], [7.442, 0.657, 24.684], [9.809, 5.783, 21.514], [4.859, 9.406, 23.585], [8.487, 0.386, 20.876], [3.485, 2.407, 25.074], [2.397, 7.516, 17.687], [8.686, 4.146, 23.097], [8.081, 4.549, 20.824], [1.052, 5.908, 25.11], [7.678, 6.524, 20.63], [3.493, 9.408, 25.057], [1.014, 4.298, 18.934], [0.716, 0.659, 23.302], [3.434, 0.668, 23.106], [9.76, 8.489, 17.006], [3.696, 1.75, 15.854], [2.191, 4.152, 24.692], [8.736, 2.406, 25.065], [1.996, 5.559, 21.311], [0.726, 7.655, 23.292], [10.132, 9.627, 21.459], [8.699, 7.657, 23.092], [4.89, 0.476, 20.295], [9.366, 7.663, 20.898], [4.77, 9.258, 21.403], [1.052, 9.402, 25.108], [6.412, 5.022, 17.162], [1.009, 7.845, 20.573], [9.93, 2.691, 17.416], [0.545, 6.564, 17.403], [3.163, 6.782, 10.806], [10.522, 4.765, 17.314], [3.846, 5.548, 14.465], [1.826, 5.786, 12.852], [7.9, 7.508, 16.942], [9.102, 5.01, 16.1], [10.508, 3.615, 13.657], [8.572, 2.483, 20.82], [5.445, 2.694, 13.396], [6.654, 1.643, 12.915], [0.67, 8.549, 10.762], [7.557, 5.942, 16.179], [5.611, 7.267, 19.083], [5.864, 8.387, 12.787], [3.474, 2.12, 17.479], [4.491, 0.954, 18.372], [1.7, 7.32, 11.811], [3.999, 7.163, 15.296], [5.127, 8.316, 14.363], [1.751, 1.62, 17.925], [1.18, 4.18, 16.004], [9.628, 8.155, 14.891], [3.956, 4.608, 11.996], [9.53, 8.467, 19.013], [10.669, 1.152, 16.861], [2.969, 8.576, 19.324]]}, "run_times": ["melt and quench of 2 cells with the learned potential PET-MAD, 64 runs (172 atoms): 2,129 to 6,232 s each on 4 vCPUs (AMD EPYC, Intel Xeon).", "r²SCAN relaxation, 128 runs (172 atoms): 163 to 1,168 s each on 16 vCPUs (AMD EPYC, Intel Xeon).", "HSE06 single point, 4 runs (172 atoms): 788 to 1,011 s each on 16 vCPUs (AMD EPYC)."]}